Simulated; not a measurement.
{"fragment": "SiH2Cl", "formula": "SiH2Cl", "covered_by": "iPr-amd*, 2 in the cell, or 1.3 a nm²", "abbreviations": {"iPr-amd": "N,N'-diisopropylacetamidinate, C8H17N2"}, "face": "CoSi₂(111)", "about": "Part of a network of reactions for the thermal atomic layer deposition of CoSi2 on itself. The slab was cut from the crystal at rev-vdW-DF2's lattice (a = 5.349 Å), and is 10.7 Å thick, with its lowest 50% of atoms held and Si outermost. In rev-vdW-DF2 it had the lowest surface energy of 18 endings of 9 low-index faces that aren't polar, each in its smallest cell, at chemical potentials midway between those of the film's equilibria with its two neighbouring solids. In rev-vdW-DF2's tests of this slab with Cl, CO and an adatom, a finer k-mesh than the energies' moved an energy of adsorption by up to 0.02 eV (1.6%), a wider cell (where the site was the same) by 0.01 eV (1.2%), and more held layers by 0.09 eV (7.5%), where the percentages are of those energies' mean size.", "method": "Plane-wave PAW DFT in our DFT code. rev-vdW-DF2 made the structures and vibrations, from starts that learned potentials proposed, and r²SCAN+rVV10, optB88-vdW and RPBE are single points on those structures. optB88-vdW is close kin to rev-vdW-DF2, so their agreement shows little. RPBE has no dispersion, so it binds large fragments too weakly, to the slab and to each other. A star marks what is adsorbed. Energies are electronic, with no zero-point energy unless they say so. PET-MAD ran with D3 dispersion. The slab is Co48Si96, with its lowest 72 atoms held, in a cell of 1.49 nm² by 27.5 Å, with a dipole correction. Its k-mesh is 2×2 shifted for structures and 3×3 shifted for energies, which are extrapolated from a Gaussian smearing of 0.2 eV. Each energy had a search for lower electronic states. rev-vdW-DF2's also tested for a magnet, and the other methods have spin only where it found one. In a bond or a structure the slab's atoms are marked (s) and the layer's (l), and z is from the slab's highest atom under the layer alone. Atoms count as bonded within 1.22 times the sum of their covalent radii plus 0.1 Å, and hollows of different stacking aren't told apart. Wavenumbers are with the slab held still, so by the reduced mass the stretch of a bond to one of its atoms is too low, by up to about half where that atom is much the lighter. The layer is held still too, so the stretch of a heavy atom's bond to one of its light atoms can be several times too low. The layer's copies are spectators, and whatever the equation names is added to them. Every structure has that same count, which stay whole on the slab but are arranged anew, and its energy is taken against the layer alone, as its own search arranged it, which needn't be the lowest way. What is added can squeeze the spectators into the rest of a small cell, which can cost more than on a wide face at this coverage. Only a metal atom that is added, bare or in a complex, may bond to spectators, and not if one of its ligands is their like. Any other bond to one counts as another species, and so as another step. Whether such a layer would form, or last at a process's temperature, isn't tested here.", "the_layer_alone_in_rev-vdW-DF2": {"copies_by_their_bonds": {"N to 1 Co; N to 1 Si": 2}}, "known_errors": ["Against 9 binding energies of H, O and small molecules on Ru, Rh and Ir, derived from measurements, the mean absolute error was 0.33 eV (29% of the mean size) in rev-vdW-DF2, 0.49 (43%) in r²SCAN+rVV10, 0.33 (29%) in optB88-vdW and 0.29 (25%) in RPBE. In rev-vdW-DF2, all of them were too strong. RPBE's error is mostly that of NH₃ and two alkanes, which it binds too weakly or not at all. In rev-vdW-DF2, 7 differences between them of over 0.2 eV (0.61 on average) were 25% off, and 100% had the right sign. So rev-vdW-DF2 missed our pass mark (0.2 eV and 25%, with differences under 50% off and 85% right in sign). Trends between faces are barely tested. No measured case had a halogen, a precursor or a large ligand, or was on Mo or a compound.", "That check is of clean faces. Among spectators only two values were checked, water's binding among O on Ru and CO's barrier to burning among O on Rh (with 0.44 of a layer, against the measured 0.5), and the mean absolute error was 0.18 eV (20% of the mean size) in rev-vdW-DF2, 0.33 (37%) in r²SCAN+rVV10, 0.18 (21%) in optB88-vdW and 0.27 (30%) in RPBE. These are too few for a pass.", "A lower arrangement may exist. A fragment that is no step's reactant has seldom had such a start.", "Of 161 random states and tops on covered faces, a search twice as long from another seed found one lower by over 0.1 eV for 29 (18%), by 1.12 eV at most, and only a higher one for 25. It found one for 1 of the 2 that had none.", "In 14 random cases with no spin in the narrower cells, VASP's r²SCAN+rVV10 gave the saddles' heights over their two ends within 0.008 eV of this program's on average (1.0% of their mean size), and 0.04 eV at worst."], "search": "The learned potential PET-MAD relaxed 68 starts, and then 32 changes to the lowest. Some were set aside, as it broke up (2 starts). Another learned potential relaxed the lowest again. DFT relaxed 4 of the proposed structures.", "reaction": "SiH4(g) + HCl(g) → SiH2Cl* + 1.5 H2(g)", "its_energy_eV": {"covered": {"rev-vdW-DF2": -1.75, "r²SCAN+rVV10": -2.03, "optB88-vdW": -1.71, "RPBE": -0.34, "range": "1.69 eV, 116% of their mean size (0.32 eV without RPBE)", "signs": "agree"}, "clean": {"rev-vdW-DF2": -1.74, "r²SCAN+rVV10": -1.89, "optB88-vdW": -1.72, "RPBE": -1.1}}, "rise_from_the_clean_face_eV": {"rev-vdW-DF2": 0.0, "r²SCAN+rVV10": -0.13, "optB88-vdW": 0.01, "RPBE": 0.76, "range": "0.89 eV, 396% of their mean size (0.14 eV without RPBE)", "signs": "differ, but only by RPBE's"}, "in_rev-vdW-DF2": {"bonded": "Si to 1 Co and 1 Si", "bonded_on_the_clean_face": "Si to 1 Co and 1 Si", "bonds_to_the_slab_Å": {"Si1–Co(s)": [2.29], "Si1–Si(s)": [2.72]}, "own_bonds_Å": {"Si1–H2": 1.5, "Si1–H3": 1.5, "Si1–Cl4": 2.17}, "bader_charge_e": -0.18, "bader_charges_e": {"Si1": 1.89, "H2": -0.65, "H3": -0.65, "Cl4": -0.77}, "work_function_eV": {"the_layer_alone": 3.42, "with_it": 3.46}, "wavenumbers_cm-1": "73 77 129 179 267 405 479 705 779 908 2097 2103", "to_the_nearest_spectators_Å": ["H3–H(l) 2.08", "H2–H(l) 2.09"], "structure_Å": "Si1 0.00 0.00 1.71; H2 -0.66 1.21 2.31; H3 1.38 0.03 2.31; Cl4 -0.90 -1.55 2.93; Co(s) -0.13 -0.22 -0.56; Si(s) 1.00 1.74 -0.12; H(l) 2.87 -1.42 2.45; H(l) -2.66 1.80 2.45"}, "notes": ["Some of the clean face's values are from a cell of another width."], "run_times": ["a search for a fragment's layers with the learned potential PET-MAD (279 atoms): 5,493 s on 16 vCPUs (AMD EPYC).", "anneals by molecular dynamics, and relaxations with a learned potential, and not DFT (198 atoms): 154 s on one shared H100.", "relaxations with a learned potential, and not DFT, 2 runs (198 to 202 atoms): 2 s each on one shared H100.", "rev-vdW-DF2 relaxation of a slab in our DFT code, 8 runs (198 to 202 atoms): 136 to 551 s each on 16 vCPUs (AMD EPYC).", "rev-vdW-DF2 single point on a slab in our DFT code, with a search for lower electronic states, 3 runs (198 atoms): 65 to 1,422 s each on 16 vCPUs (AMD EPYC, Intel Xeon).", "a search for a fragment's poses with the learned potential PET-MAD (148 atoms): 325 s on 16 vCPUs (AMD EPYC).", "a search for a fragment's poses among spectators with the learned potential PET-MAD (202 atoms): 1,061 s on 16 vCPUs (AMD EPYC).", "r²SCAN+rVV10 single point on a slab in our DFT code, with a search for lower electronic states (198 atoms): 283 s on 16 vCPUs (AMD EPYC).", "optB88-vdW single point on a slab in our DFT code, with a search for lower electronic states (198 atoms): 123 s on 16 vCPUs (AMD EPYC).", "RPBE single point on a slab in our DFT code, with a search for lower electronic states (198 atoms): 67 s on 16 vCPUs (AMD EPYC).", "rev-vdW-DF2 single point on a slab in our DFT code, with a search for lower electronic states, 2 runs (202 atoms): 285 to 339 s each on 32 vCPUs (AMD EPYC).", "rev-vdW-DF2 force constants of an adsorbate by finite differences in our DFT code (202 atoms): 924 s on 16 vCPUs (Intel Xeon).", "r²SCAN+rVV10 single point on a slab in our DFT code, with a search for lower electronic states (202 atoms): 191 s on 32 vCPUs (AMD EPYC).", "optB88-vdW single point on a slab in our DFT code, with a search for lower electronic states (202 atoms): 115 s on 32 vCPUs (Intel Xeon).", "RPBE single point on a slab in our DFT code, with a search for lower electronic states (202 atoms): 48 s on 32 vCPUs (AMD EPYC)."]}